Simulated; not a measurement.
{"formula": "TmAgSn", "space_group": "P6_3mc", "property": "electron–phonon coupling and superconductivity", "method": {"name": "Harmonic phonons and their coupling to the electrons by linear response in r²SCAN, without spin–orbit coupling, and then the isotropic Eliashberg equations, with an assumed μ* of 0.13, the conventional value (arXiv:cond-mat/9604124), which we take at the phonons' root mean square energy", "program": "our DFT code", "known_error": "In our tests on 39 superconductors it gave 0.3 to 5.5 times the measured transition temperature, and typically 1.3 times, on 20 its λ was typically 1.5 times the value inferred from experiment, and a few metals that hardly superconduct, or don't, got transitions of up to 12 K, but no crystal in those tests has 4f moments."}, "notes": ["The mesh of phonons stands for a supercell 14 Å wide. The electrons' smearing of 0.4 eV, with which the phonons were calculated, can hide a weak charge-density wave. For the sums over the Fermi surface, the phonons and their coupling were interpolated onto a much denser mesh.", "With an eighth of the points on the mesh for the Fermi surface, λ comes out within 1%. The full mesh's density of states is within 3% of the converged one. The phonons' own mesh wasn't refined. At q = (0.5, 0, 0) and q = (0.5, 0, 0.5) in the reciprocal axes of the cell that is given, where a distortion would double the primitive cell, the phonons are merely interpolated, so an instability there could be missed.", "The 4f moments of Tm, which would break the pairs and could remove any transition, are left out.", "A transition temperature of zero means that none was found down to 0.1 K.", "The remaining notes are on the crystal's structure and ground state.", "Tm is calculated as trivalent, with its 4f electrons held in the core, so their moment and levels are left out. Its PAW file is pslibrary's, regenerated with an added f projector that was set by agreement with VASP.", "The ground state's values with spin–orbit coupling are our DFT code's without it, plus the changes that VASP finds in r²SCAN, since our DFT code can't add it with our PAW files that hold 4f electrons in the core."], "caution": "The crystal's structure or ground state is in some doubt; see the notes after the results.", "values": {"electron_phonon_coupling_lambda": 0.09, "lambda_by_the_element_that_moves": {"Tm": 0.03, "Ag": 0.03, "Sn": 0.03}, "three_lowest_branches_share_of_lambda_percent": 25, "most_strongly_coupled_share_of_the_zone_that_gives_half_of_lambda_percent": 19, "superconducting_temperature_without_4f_moments_K": 0.0, "superconducting_temperature_at_other_mu_star_without_4f_moments_K": {"0.10": 0, "0.16": 0}, "superconducting_temperature_anisotropic_without_4f_moments_K": 0.0, "sommerfeld_coefficient_with_phonon_enhancement_mJ_per_K2_per_mol_of_formula_units": 0.93, "states_of_both_spins_at_fermi_level_per_eV_per_atom": 0.12, "plasma_energy_eV": 2.1, "root_mean_square_fermi_speed_1e6_m_per_s": 0.56, "coupling_weighted_logarithmic_mean_phonon_energy_meV": 11, "coupling_weighted_root_mean_square_phonon_energy_meV": 13, "lambda_times_mean_square_phonon_energy_meV2": 15, "phonon_energy_below_which_half_of_lambda_lies_meV": 11, "highest_phonon_energy_meV": 22}, "structure": {"cell": {"a": 4.663, "c": 7.334}, "sites": [["Tm", "2a", 0, 0, 0], ["Ag", "2b", "1/3", "2/3", 0.1782], ["Sn", "2b", "1/3", "2/3", 0.7788]], "relaxed_in": "r²SCAN", "starting_structure": "a calculated one from the Materials Project"}, "ground_state": {"method": "r²SCAN", "program": "our DFT code", "energy_above_hull_meV_per_atom": 0, "magnetic_order_without_4f_moments": "none"}, "notes_on_the_results": {"notes": ["The remaining notes are on the crystal's structure and ground state.", "Only estimates put some other structures of this formula higher, so one may still be lower. They rest partly on a stored DFT result in VASP's r²SCAN, shifted by a fit to the scale of our DFT code's r²SCAN, and partly on structures that a learned potential relaxed, and DFT didn't."]}, "run_times": {"this_property": ["Our DFT code, r²SCAN single point, 2 runs (6 atoms): 11 s (75 k-points) and 22 s (847 k-points) on 4 vCPUs (Intel Xeon).", "Our DFT code, r²SCAN relaxation (6 atoms, 320 k-points, 3 steps): 14 s on 4 vCPUs (Intel Xeon).", "Our DFT code, r²SCAN DFPT electron–phonon coupling with its ground state, Boltzmann resistivity and Eliashberg equations (6 atoms, 144 k-points, 18-point q-mesh, 3,888-point fine k- and q-mesh): 18 min on 16 vCPUs (AMD EPYC).", "Together these used 4.9 vCPU-hours."]}}